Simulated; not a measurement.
{"formula": "MoPO4", "space_group": "Cmcm", "property": "magnetic ground state among collinear orders", "method": {"name": "r²SCAN+U (U = 2.7 eV on Mo)", "program": "dft", "known_error": "On oxides and halides with a U in our tests, it told rightly whether a magnet has a net moment or is an antiferromagnet in 158 of 184, missed measured ordered moments by 0.3 μB on average, and gave an order to 10 of 11 that really have none. Its competing phases and elements may have used one too. Put on one zero, their energies agreed within 0.13 meV per atom in nine of ten, but about one magnetic run in fifty ended in another state."}, "notes": ["The moments are spins alone, and a site's is that within a sphere whose radius is about 0.4 of its atom's shortest bond. That holds only a third to three quarters of a 4d or 5d ion's spin.", "The gap in r²SCAN+U may be too narrow, but a U on Mo or W can also open a gap in a crystal that is really a metal."], "caution": "Some of these results are doubtful; see the notes after them.", "values": {"magnetic_order": "antiferromagnetic", "kind_of_order_is_decided_in_this_method": true, "net_moment_μB_per_formula_unit": 0.0, "site_moments_μB": {"Mo": [1.76, -1.76]}, "list_of_orders": [{"order": "the ground state's order (spins opposed in all of the Mo–Mo pairs at 3.36 Å and half at 4.80 Å)", "energy_meV_per_magnetic_atom": -21}, {"order": "spins opposed in all of the Mo–Mo pairs at 3.36 Å and all at 4.80 Å", "energy_meV_per_magnetic_atom": -19.7}, {"order": "spins opposed in all of the Mo–Mo pairs at 3.36 Å and none at 4.80 Å", "energy_meV_per_magnetic_atom": -18.7}, {"order": "spins opposed in half of the Mo–Mo pairs at 3.36 Å and all at 4.80 Å", "energy_meV_per_magnetic_atom": -13.4}, {"order": "parallel spins", "energy_meV_per_magnetic_atom": 0}]}, "structure": {"cell": {"a": 5.301, "b": 8.093, "c": 6.625}, "sites": [["Mo", "4a", 0, 0, 0], ["P", "4c", 0, 0.352, 0.25], ["O", "8f", 0, 0.2538, 0.0567], ["O", "8g", 0.2401, 0.4667, 0.25]], "relaxed_in": "r²SCAN+U (U = 2.7 eV on Mo)", "starting_structure": "a calculated one from the Alexandria database"}, "ground_state": {"method": "r²SCAN+U", "program": "dft", "energy_above_hull_meV_per_atom": 0}, "notes_on_the_results": {"notes": ["By their coarse meshes of k-points, the list's energies can be several meV off.", "Learned potentials relaxed some other structures of this formula and put them higher, and DFT didn't calculate them, so one may still be lower.", "The lowest calculated mixture of competing phases rests on the fitted energy of Mo, with which that metal's compounds are usually off by 0.1 eV for each of its atoms, and seldom by over 0.3. Alloys and other metal-rich compounds of Mo are left out in r²SCAN+U, and one of them might lower the mixture.", "Spins are opposed in all of the Mo–Mo pairs at 3.31 Å. The spins form alternating (112) layers, 2.7 Å apart.", "This is the lowest state found from ten collinear starts. The list's distances and energies, per Mo, are from rougher runs with fewer k-points, on the structure relaxed from parallel spins. With the two compared states relaxed and with the full k-points, this state lies 26 meV per Mo below parallel spins. The list leaves out further states, from −12.9 up.", "A U works against bonds between atoms of Mo or W, and favours moments in their place. In our tests the U stretched the Mo–Mo pairs of four halides 0.6 to 0.7 Å beyond their measured lengths, which r²SCAN alone missed by 0.2 to 0.3. It stretched two other crystals' by 0.2, and left several as they were. In this crystal, atoms of Mo or W have moments, and their polyhedra share edges or faces. Not all such neighbours really bond. But if these do, their moments, their couplings and the gap may be false, and a form with shorter bonds may be more stable. An oxide may also seem much more stable than it is: of 36 with such moments, the U lowered the energy above the hull in 28, and by over 100 meV per atom in 11."]}}